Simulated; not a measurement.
{"property": "formation energy and charge levels of a defect in a 2D semiconductor or insulator", "host": "monolayer h-BN (honeycomb)", "formula": "BN", "defect": "Cr on a site of B", "symbol": "Cr_B", "series": ["Atoms on a site of B, in monolayer h-BN, with what is put in changing", "Monolayers with Cr on the site of a cation, with the host changing"], "method": "Plane-wave PAW DFT in our DFT code, on a free-standing monolayer that repeats only in its plane, with no symmetry and no vibrations. r²SCAN+rVV10 made 66 rough relaxations in a cell of 50 sites at one k-point, from different sites, remade bonds, random moves and net spins, and from the lowest neutral shapes among 120 relaxations in the learned potential PET-MAD and in another. r²SCAN+rVV10 relaxed the lowest few at each charge in the main cell of 162 sites at Γ, and HSE06, which has no dispersion here, relaxed the lowest few of those, and each charge's shape at the next. r²SCAN+rVV10 also tried HSE06's lowest. rev-vdW-DF2 relaxed only r²SCAN+rVV10's lowest, or failing that HSE06's. Each of these three functionals has its own lattice, which is held. Forces were brought under 0.025 eV/Å. The charges from −2 to +2 were tried. The screened hybrid is a single point on HSE06's structure. It is r²SCAN with a share of exact exchange that follows the sheet's calculated screening, from 18% at short range to 100% at long range. Spin–orbit coupling is only in the values that name it, which are single points with any moment along the normal. Each listed charge's lowest state in the main cell was tested by our DFT code's search for lower electronic states. A charged cell is corrected to a lone defect by our own form of the dielectric-slab correction (after Komsa and others, Phys. Rev. X 4, 031044), with r²SCAN+rVV10's static polarisabilities and the far atoms' potentials.", "lab_check_and_known_error": "This kind missed its lab check for levels, sites and ionisation energies, and passed it for the type of doping. The levels were measured by tunnelling in Mo and W dichalcogenides on substrates, while these sheets are free, and are themselves uncertain by 0.1 to 0.35 eV. With spin–orbit shifts added, HSE06's one-electron levels missed 21 measured depths by 0.30 eV on average (14% of the gap, against a mark of 10%), mostly by being shallower, and ordered 87% of clearly different pairs rightly. Its charge transition levels missed 12 by 0.29 eV (15%), the screened hybrid's by 0.27 (14%), and both ordered only 55% rightly. HSE06 had the measured type of doping in 24 of 26 cases, and the site, shape or spin in 10 of 14, some of them measured on thicker crystals, and two hosts' ionisation energies missed by 3% on average. Before doubtful measurements were set aside those were 25 of 29, 10 of 15 and, for three hosts, 6%. No formation energy was checked against a measurement. In r²SCAN+rVV10, and mostly in Mo and W dichalcogenides, a cell about twice as large moved formation energies and levels by 0.02 eV on average (under 1% of the mean energy or gap), though a shallow carrier's can move by 0.2. In that functional VASP repeated 49 formation energies to 0.02 eV on average (0.7% of their mean size), and 99 levels to under 0.01 eV (0.3% of the gap). In 59 cases from across this kind, a search with three times the starts found an HSE06 state that was over 0.1 eV lower (4% of a typical gap) at 10 of 195 charges, by up to 0.85 eV, though at none in a Mo or W dichalcogenide.", "definitions": "A defect counts as named while its guests stay near their sites and no other atom leaves its own by most of a bond. Other defects of the same atoms, such as swaps, weren't searched in full. Charge transition levels are thermodynamic, between the lowest shapes and spins found at each charge, and include the weakly screened energy of charging a sheet in vacuum. Of the band gaps, only the screened hybrid's and G₀W₀'s have that energy too, so a level just beyond another method's edge (a negative depth) can be inside a free sheet's gap. The screened hybrid's depths can be a few tenths of an eV too large, as its gap is mostly wider than G₀W₀'s and lacks spin–orbit coupling. A substrate or a dielectric would narrow the gap, and make donors and acceptors shallower. A carrier spreads over the cell if its mean weight on the outer half of the atoms is over 60% of that on all. A charge that is only such a carrier isn't counted, and a method that doesn't hold a charge has no value for its levels. A defect that is positive at mid-gap acts as a donor, and one that is negative as an acceptor, while a neutral one may still be a deep trap. There two charges are given where a level lies within 0.1 eV, and a neutral defect's spread carrier counts as given up. The screening length is 2π times the in-plane polarisability. One-electron levels are Kohn–Sham eigenvalues above that method's valence band, aligned by the far atoms with no charge correction. They're among the ten bands on either side of the last filled one, less those that spread over the cell. Without spin or spin–orbit coupling each holds two electrons. HSE06's solid reservoirs have r²SCAN+rVV10's cells, which are scaled to its own minimum unless they hold layers, chains or molecules. In a limit that is rich in one of the host's elements, the monolayer sets the other's, and no further compound is considered. A method in which the monolayer is unstable against its elements has no such limits. Heights count from the bent sheet, and nearest atoms are in Å from the defect's middle, with z along the normal. Moments are Hirshfeld's. A small v is a vacancy.", "notes": ["The bottom of this sheet's conduction band is a weakly bound state near the vacuum level, so depths from it are less sure.", "The functionals differ over magnetic metals, and HSE06 suits them least, so formation energies from metallic Cr are less sure, though the levels don't rest on that. In HSE06, r²SCAN+rVV10 and rev-vdW-DF2 that metal has 3.2, 2.4 and 0.7 μB, and a cohesion of 2.8, 3.7 and 4.3 eV an atom.", "Cr_B(+1) bends or strains the whole cell, so its energy depends on the cell's size.", "Cr_B(-1) bends or strains the whole cell, so its energy depends on the cell's size.", "At the charge +2, HSE06 didn't hold a further hole at the defect.", "At the charge -2, HSE06 didn't hold a further electron at the defect."], "host_values": {"lattice_constants_Å": {"HSE06": [2.495], "r²SCAN+rVV10": [2.499], "rev-vdW-DF2": [2.509]}, "bonds_in_HSE06_Å": {"B–N": [1.44]}, "band_gap_eV": {"HSE06": 5.67, "screened hybrid": 7.72, "r²SCAN+rVV10": 5.21, "rev-vdW-DF2": 4.36, "r²SCAN+rVV10 with spin–orbit coupling": 5.21, "G₀W₀ from r²SCAN, on HSE06's structure": 7.34}, "valence_band_from_the_vacuum_eV": {"HSE06": -6.57, "screened hybrid": -7.85, "r²SCAN+rVV10": -6.04, "rev-vdW-DF2": -5.97, "r²SCAN+rVV10 with spin–orbit coupling": -6.04}, "static_screening_length_in_r²SCAN+rVV10_Å": 8.6, "formation_energy_eV_per_formula_unit": {"HSE06": -2.67, "r²SCAN+rVV10": -2.69, "rev-vdW-DF2": -2.55}}, "formation_energy_when_neutral_eV": {"caution": "Some of these results are doubtful; see the notes after them.", "from bcc Cr and α-B": {"HSE06": 4.58, "r²SCAN+rVV10": 4.63, "rev-vdW-DF2": 4.98}, "on the two limits": "They are lower bounds, since a guest's own compounds with the host's elements may form first, which can raise them by several eV.", "B-rich, with Cr from bcc Cr": {"HSE06": 4.58, "r²SCAN+rVV10": 4.63, "rev-vdW-DF2": 4.98}, "N-rich, with Cr from bcc Cr": {"HSE06": 1.91, "r²SCAN+rVV10": 1.94, "rev-vdW-DF2": 2.44}, "notes_on_the_results": {"caution": ["The defect bends or strains the whole cell, so its energies depend on the cell's size, and a substrate would change them."]}}, "charge_with_the_Fermi_level_at_mid_gap": {"HSE06": "0", "screened hybrid": "0", "r²SCAN+rVV10": "0", "rev-vdW-DF2": "0"}, "charges_stable_within_the_gap": {"HSE06": [0, -1], "screened hybrid": [1, 0, -1]}, "charge_transition_levels": [{"transition": "(+1/0)", "from_the_vacuum_eV": {"HSE06": -6.78, "screened hybrid": -7.02, "r²SCAN+rVV10": -6.32, "rev-vdW-DF2": -6.11, "r²SCAN+rVV10 with spin–orbit coupling": -6.32}, "above_the_valence_band_eV": {"HSE06": -0.21, "screened hybrid": 0.83, "r²SCAN+rVV10": -0.27, "rev-vdW-DF2": -0.14, "r²SCAN+rVV10 with spin–orbit coupling": -0.27}, "below_the_conduction_band_eV": {"HSE06": 5.88, "screened hybrid": 6.89, "r²SCAN+rVV10": 5.48, "rev-vdW-DF2": 4.5, "r²SCAN+rVV10 with spin–orbit coupling": 5.48}}, {"transition": "(0/-1)", "from_the_vacuum_eV": {"HSE06": -1.73, "screened hybrid": -1.76, "r²SCAN+rVV10": -1.5, "rev-vdW-DF2": -1.74, "r²SCAN+rVV10 with spin–orbit coupling": -1.5}, "above_the_valence_band_eV": {"HSE06": 4.83, "screened hybrid": 6.08, "r²SCAN+rVV10": 4.54, "rev-vdW-DF2": 4.24, "r²SCAN+rVV10 with spin–orbit coupling": 4.54}, "below_the_conduction_band_eV": {"HSE06": 0.83, "screened hybrid": 1.64, "r²SCAN+rVV10": 0.66, "rev-vdW-DF2": 0.13, "r²SCAN+rVV10 with spin–orbit coupling": 0.66}}], "agreement_of_the_methods": "HSE06, r²SCAN+rVV10 and rev-vdW-DF2 agree on the sign of the formation energy from the elements, and span 0.40 eV, or 8% of the largest. HSE06, screened hybrid, r²SCAN+rVV10 and rev-vdW-DF2 agree on its charge at mid-gap. From the vacuum, the 4 functionals' (+1/0) levels span 0.91 eV, or 16% of HSE06's gap. From the vacuum, the 4 functionals' (0/-1) levels span 0.26 eV, or 5% of HSE06's gap.", "states": [{"charge": 1, "method": "HSE06", "net_spin_μB": 2, "structure": "One Cr lies 0.94 Å along the normal and 0.05 Å sideways from a site of B, with 3 N at 1.75 Å. The sheet bends by 0.7 Å across the cell.", "largest_moments_μB": ["Cr 2.13"], "Bader_charges_e": ["Cr +1.67"], "one_electron_levels_in_the_gap_eV": {"HSE06": ["0.83: up, empty, 56% on Cr, 33% on N, 11% on B", "2.82: up, empty, 57% on Cr, 35% on N, 8% on B", "3.11: up, empty, 59% on Cr, 32% on N, 9% on B", "4.22: up, empty, 60% on Cr, 25% on N, 15% on B", "5.51: up, empty, 75% on B, 24% on N", "2.60: down, empty, 74% on Cr, 16% on N, 10% on B", "3.11: down, empty, 82% on Cr, 12% on N, 6% on B", "3.54: down, empty, 75% on Cr, 15% on N, 11% on B", "3.83: down, empty, 63% on Cr, 27% on N, 9% on B", "3.93: down, empty, 62% on Cr, 27% on N, 11% on B", "5.05: down, empty, 42% on Cr, 31% on N, 27% on B", "5.55: down, empty, 75% on B, 24% on N"], "r²SCAN+rVV10 with spin–orbit coupling": ["0.12: empty", "2.18: empty", "2.28: empty", "2.53: empty", "2.64: empty", "2.86: empty", "3.27 (×2): empty", "3.74: empty", "4.65: empty", "4.91: empty", "4.97: empty", "5.12 (×2): empty", "5.18 (×2): empty"]}, "charge_correction_eV": 0.93, "nearest_atoms": ["Cr 0.00 -0.03 1.60", "N 1.37 -0.76 0.80", "N -1.37 -0.76 0.79", "N 0.00 1.62 0.98", "B -2.55 0.04 0.50", "B 2.55 0.04 0.50", "B -1.29 -2.20 0.59", "B 1.28 2.25 0.62", "B -1.28 2.25 0.63", "B 1.29 -2.20 0.59", "N 2.50 1.48 0.50", "N -2.50 1.48 0.50", "N 0.00 -2.87 0.58"]}, {"charge": 0, "method": "HSE06", "net_spin_μB": 3, "structure": "One Cr lies 1.07 Å along the normal from a site of B, with 3 N at 1.82 Å. The sheet bends by 0.9 Å across the cell.", "largest_moments_μB": ["Cr 2.86"], "Bader_charges_e": ["Cr +1.53"], "one_electron_levels_in_the_gap_eV": {"HSE06": ["0.29 (×3): up, filled, 58% on N, 32% on Cr, 10% on B", "4.47 (×2): up, empty, 63% on Cr, 28% on N, 9% on B", "4.73: up, empty, 62% on Cr, 23% on N, 14% on B", "4.75: down, empty, 76% on Cr, 16% on N, 8% on B", "5.47 (×2): down, empty, 59% on Cr, 22% on N, 19% on B"], "r²SCAN+rVV10 with spin–orbit coupling": ["0.63: filled", "0.73 (×2): filled", "3.53 (×2): empty", "4.07: empty", "4.11: empty", "4.41 (×2): empty", "4.57 (×2): empty", "5.09: empty"]}, "nearest_atoms": ["Cr 0.00 0.00 1.85", "N 0.00 1.62 1.01", "N 1.40 -0.81 1.01", "N -1.40 -0.81 1.02", "B -1.26 2.21 0.68", "B 1.26 2.21 0.68", "B 2.55 -0.02 0.68", "B -2.55 -0.02 0.68", "B 1.29 -2.20 0.69", "B -1.29 -2.20 0.69", "N 2.50 1.44 0.63", "N -2.50 1.44 0.64", "N 0.00 -2.89 0.65"]}, {"charge": -1, "method": "HSE06", "net_spin_μB": 4, "structure": "One Cr lies 1.23 Å along the normal from a site of B, with 3 N at 1.89 and 1.94 (×2) Å. The sheet bends by 1.1 Å across the cell.", "largest_moments_μB": ["Cr 3.69", "N 0.05"], "Bader_charges_e": ["Cr +1.21"], "one_electron_levels_in_the_gap_eV": {"HSE06": ["0.00: up, filled, 77% on N, 14% on B, 8% on Cr", "0.16: up, filled, 75% on N, 15% on Cr, 10% on B", "0.32: up, filled, 71% on N, 18% on Cr, 11% on B", "0.46: up, filled, 71% on N, 18% on Cr, 12% on B", "1.80: up, filled, 64% on Cr, 25% on N, 10% on B", "2.02: up, filled, 67% on Cr, 25% on N, 8% on B", "2.26: up, filled, 76% on Cr, 18% on N, 6% on B", "3.85: up, filled, 64% on Cr, 29% on N, 7% on B", "5.34: up, empty, 44% on Cr, 31% on N, 25% on B", "0.09 (×2): down, filled, 84% on N, 14% on B", "0.48: down, filled, 86% on N, 12% on B", "0.75: down, filled, 81% on N, 15% on B", "0.79: down, filled, 80% on N, 16% on B"], "r²SCAN+rVV10 with spin–orbit coupling": ["0.01: filled", "0.06: filled", "0.11: filled", "0.16: filled", "0.42 (×2): filled", "0.54: filled", "0.62: filled", "0.84: filled", "2.12: filled", "2.44: filled", "2.50: filled", "4.18: filled", "4.65: empty", "4.77: empty"]}, "charge_correction_eV": 0.89, "nearest_atoms": ["Cr 0.01 -0.01 2.15", "N 1.38 -0.80 1.11", "N -1.46 -0.87 1.24", "N 0.01 1.73 1.28", "B 2.50 0.00 0.78", "B 1.26 -2.17 0.77", "B -2.54 -0.04 0.85", "B -1.23 2.24 0.86", "B -1.33 -2.19 0.80", "B 1.23 2.26 0.82", "N -2.50 1.45 0.81", "N 2.49 1.47 0.73", "N -0.02 -2.89 0.71"], "next_states_found": [{"higher_by_eV": {"HSE06": 0.41}, "net_spin_μB": 2, "structure": "One Cr lies 1.18 Å along the normal from a site of B, with 3 N at 1.87 Å. The sheet bends by 0.9 Å across the cell."}]}], "run_times": ["r²SCAN+rVV10 single point in our DFT code (50 atoms): 9 s on 4 vCPUs (AMD EPYC).", "r²SCAN+rVV10 rough relaxations of the search, up to eight in turn, in our DFT code, 15 runs (50 atoms): 74 to 10,181 s each on 4 vCPUs (AMD EPYC, Intel Xeon).", "relaxations with a learned potential, and not DFT (50 atoms): 3 s on one shared H100.", "relaxations with the learned potential PET-MAD, and not DFT (50 atoms): 185 s on 16 vCPUs (AMD EPYC).", "r²SCAN+rVV10 single point in our DFT code, 5 runs (162 atoms): 28 to 195 s each on 16 vCPUs (AMD EPYC, Intel Xeon).", "r²SCAN+rVV10 relaxation in our DFT code, 7 runs (162 atoms): 148 to 3,891 s each on 16 vCPUs (AMD EPYC, AMD EPYC 9755, Intel Xeon).", "HSE06 single point in our DFT code (162 atoms): 16 s on one H200.", "HSE06 relaxation in our DFT code, 8 runs (162 atoms): 20 to 76 s each on one H100.", "HSE06 search for a lower electronic state in our DFT code, 3 runs (162 atoms): 42 to 66 s each on one H100.", "r²SCAN+rVV10 search for a lower electronic state in our DFT code, 3 runs (162 atoms): 173 to 427 s each on 16 vCPUs (AMD EPYC, Intel Xeon).", "screened hybrid single point in our DFT code (162 atoms): 33 s on one H200.", "screened hybrid single point with a search for a lower electronic state in our DFT code, 3 runs (162 atoms): 97 to 163 s each on one H100.", "rev-vdW-DF2 single point in our DFT code (162 atoms): 27 s on 16 vCPUs (AMD EPYC).", "rev-vdW-DF2 relaxation with a search for a lower electronic state in our DFT code, 3 runs (162 atoms): 171 to 690 s each on 16 vCPUs (AMD EPYC, Intel Xeon).", "r²SCAN+rVV10 spin–orbit single point in our DFT code (162 atoms): 14 s on one H200.", "r²SCAN+rVV10 spin–orbit single point with a search for a lower electronic state in our DFT code, 3 runs (162 atoms): 22 to 54 s each on one H100."]}